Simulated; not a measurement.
{"formula": "Pd2HfIn", "space_group": "Fm-3m", "property": "relaxed structure and ground state", "method": {"name": "HSEsol", "program": "dft", "in_general": "The crystal is relaxed with density functional theory in a plane-wave PAW code, using HSEsol, a hybrid of PBEsol with a quarter of exact exchange at short range, with spin. DFT starts from a learned potential's guess (PET-MAD or PET-OMat) where that lies near the starting structure, and from the starting structure too where the guess goes far. A few collinear magnetic orders are tried wherever a moment survives, and the relaxation keeps the starting symmetry unless such an order lowers it. All this is at 0 K, for perfectly ordered crystals, without zero-point energy, spin–orbit coupling, a Hubbard U or long-range dispersion forces. Here r²SCAN relaxes each crystal first and searches its magnetic orders. HSEsol then relaxes it again on a coarser k-mesh, and its energy is corrected to the usual mesh by the change that r²SCAN shows between the two. In HSE06, where we tested it, that leaves an error of about 2 meV per atom in an insulator, and up to 20 in a metal. Where both functionals give a crystal no moments and a gap of over 0.15 eV, and r²SCAN shows that the coarser mesh displaces its structure, that is corrected in the same way.", "caveats": ["HSEsol keeps HSE06's screening length, which HSE06's authors chose partly by its agreement with 13 solids' measured band gaps."]}, "notes": ["HSEsol began from r²SCAN's result, and ran on a coarser k-mesh. Its energy is corrected to the usual mesh by the change that r²SCAN shows between the two, which in a metal leaves it uncertain by 5 to 20 meV per atom."], "values": {"volume_Å3_per_atom": 17.1, "density_g_per_cm3": 12.29, "formation_energy_eV_per_atom": -0.867, "band_gap_eV": 0.0, "magnetic_order": "none"}, "structure": {"cell": {"a": 6.492}, "sites": [["Pd", "8c", 0.25, 0.25, 0.25], ["Hf", "4a", 0, 0, 0], ["In", "4b", 0.5, 0.5, 0.5]], "relaxed_in": "HSEsol", "starting_structure": "a calculated one from the Materials Cloud three-dimensional crystals database, as copied in the data set Massive Atomic Diversity", "before_relaxation": {"space_group": "Fm-3m", "cell": {"a": 6.502}, "sites": [["Pd", "8c", 0.25, 0.25, 0.25], ["Hf", "4a", 0, 0, 0], ["In", "4b", 0.5, 0.5, 0.5]]}}, "notes_on_the_results": {"notes": ["Relaxed Pd₂HfIn: space group Fm-3m, 4 atoms in the primitive cell, 17.10 Å³ per atom, 12.29 g/cm³", "Neighbours: Pd has 4 Hf at 2.81 Å, 4 In at 2.81 Å and 6 Pd at 3.25 Å. Hf has 8 Pd at 2.81 Å and 6 In at 3.25 Å. In has 8 Pd at 2.81 Å and 6 Hf at 3.25 Å.", "Formation energy: −0.867 eV per atom, from fcc Pd (space group Fm-3m, ferromagnetic in the lowest state that our search found in HSEsol, unlike the real metal), hcp Hf (space group P6_3/mmc) and tetragonal In (space group I4/mmm).", "Magnetism: no moments. No lower state with moments came from a search in r²SCAN, or from a start with high spins in HSEsol.", "r²SCAN had relaxed the crystal to 17.53 Å³ per atom.", "Band gap (HSEsol): none, so it is a metal."]}, "run_times": {"this_calculation": ["r²SCAN single point, 10 runs: from 4 s (4 atoms, 7×7×7 k-mesh) to 13 s (8 atoms, 256 k-points, spin-polarised, light settings) on 4 vCPUs (AMD EPYC), summing to 80 s.", "r²SCAN relaxation, 2 runs (4 atoms): 9 s (8×8×8 k-mesh, 4 steps) and 17 s (15×15×15 k-mesh, 2 steps) on 4 vCPUs (AMD EPYC).", "HSEsol single point, 3 runs (4 atoms, 7×7×7 k-mesh): from 33 s to 91 s (spin-polarised) on 16 vCPUs, summing to 3.6 min.", "HSEsol relaxation (4 atoms, 7×7×7 k-mesh, 5 steps): 2.4 min on 16 vCPUs (Intel Xeon).", "Together these used 1.7 vCPU-hours."]}}